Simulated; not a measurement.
{"formula": "SrZnO2", "space_group": "Pnma", "property": "surface energy and band edges", "of": {"face": "(0 0 1)", "termination": "O, with SrZn at 1.02 Å beneath it as cut"}, "method": {"name": "r²SCAN on a slab, with HSE06 for the band edges that are marked so", "program": "dft", "known_error": "In our tests on ten faces, ionisation energies were on average 0.4 eV off in HSE06 and 0.8 in r²SCAN, and up to 1.1 and 1.7 too low (MgO), and seven faces' affinities 0.3 and 0.4 eV off on average, and up to 0.9 and 1.2; the surface energy is untested."}, "notes": ["The band edges are the crystal's own, and leave out the face's states in the gap.", "The cut breaks 20.6 Sr–O (2.58 Å) bonds per nm², for the two new faces together.", "The slab is bare and stoichiometric. A learned potential (PET-OMat) chose its cut and starting positions, from which r²SCAN relaxed it, with its middle held. A reconstruction may have been missed.", "The remaining notes are on the crystal's structure and ground state.", "The gap in r²SCAN is typically 20 to 30% too narrow, by our tests."], "caution": "The crystal's structure or ground state is in some doubt; see the notes after the results.", "structure": {"cell": {"a": 5.818, "b": 3.337, "c": 11.331}, "sites": [["Sr", "4c", 0.1924, 0.25, 0.1311], ["Zn", "4c", 0.2935, 0.25, 0.8689], ["O", "4c", 0.049, 0.25, 0.7418], ["O", "4c", 0.2619, 0.25, 0.4585]], "relaxed_in": "r²SCAN", "starting_structure": "a measured one from the Crystallography Open Database", "slab": {"atoms": 32, "thickness_A": 22.7, "surface_cell": {"a": 3.34, "b": 5.82, "gamma": 90.0}}}, "values": {"surface_energy_J_per_m2": 1.17, "ionisation_energy_eV": 5.6, "electron_affinity_eV": 2.83, "ionisation_energy_hse06_eV": 6.37, "electron_affinity_hse06_eV": 2.52, "gap_at_face_eV": 2.47, "filled_surface_states_above_valence_top_eV": 0.31, "tensile_surface_stress_averaged_over_directions_N_per_m": -1.3, "outer_atoms_move_out_from_slab_middle_A": {"O": -0.2}}, "ground_state": {"method": "r²SCAN", "program": "dft", "energy_above_hull_meV_per_atom": 0, "magnetic_order": "none"}, "notes_on_the_results": {"notes": ["The remaining notes are on the crystal's structure and ground state.", "Learned potentials relaxed some other structures of this formula and put them higher, and DFT didn't calculate them, so one may still be lower."]}, "run_times": {"this_property": ["The learned potential PET-OMat, screening and relaxations of candidate slabs, 3 runs (at most 128 atoms): from 36 s (1 face) to 6.1 min (13 faces) on 16 vCPUs, summing to 8.2 min.", "r²SCAN relaxation in a fixed cell, 8 runs (cell with vacuum): from 10 s (16 atoms, 15 k-points, 5 steps) to 2.8 min (48 atoms, 10 k-points, 7 steps) on 16 vCPUs, summing to 12 min.", "r²SCAN single point, 9 runs: from 5 s (16 atoms, 72 k-points) to 33 s (48 atoms, 4 k-points, cell with vacuum) on 4 vCPUs (AMD EPYC), summing to 2.3 min.", "r²SCAN single point, 6 runs (cell with vacuum): from 9 s (32 atoms, 24 k-points) to 2.0 min (80 atoms, 12 k-points) on 16 vCPUs, summing to 4.7 min.", "r²SCAN single point with band energies, 4 runs (cell with vacuum): from 55 s (32 atoms, 24 k-points, bands at 37 k-points) to 2.8 min (80 atoms, 12 k-points, bands at 23 k-points) on 16 vCPUs, summing to 7.5 min.", "r²SCAN single point with band energies, 2 runs (16 atoms, bands at 1 k-point): 5 s (30 k-points) and 8 s (40 k-points) on 4 vCPUs (AMD EPYC).", "HSE06 single point, 5 runs: from 30 s (16 atoms, 12 k-points, cell with vacuum) to 5.5 min (48 atoms, 4 k-points, cell with vacuum) on 16 vCPUs (AMD EPYC), summing to 12 min.", "Together these used 12 vCPU-hours.", "These runs were for 4 cuts of its faces together."]}}